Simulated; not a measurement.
{"material": "amorphous SiO₂/largely crystalline HfO₂ with an oxide layer of 50% Gd and 50% Sm, at 3.6×10¹⁴ cations/cm²", "family": "thinner and thicker dipole layers between amorphous silica and largely crystalline hafnia", "design": {"dopant": "Sm", "codopant": "Gd", "share": 50, "cations": 4}, "added_cations_1e14_per_cm2": {"Gd": 1.81, "Sm": 1.81}, "method": "Learned potentials made this structure. NEP89 quenched the two films, and PET-MAD relaxed them, and then, with every mass set to 25 u, melted the middle of the stack at 5000 K, held it at 3200 K for 4.5 ps, cooled it to 1400 K in 9 ps and then to 100 K, and relaxed it. r²SCAN in VASP at 420 eV (PAW, Γ point, dipole correction) then relaxed it for up to 12 steps, towards 0.12 eV/Å. Atoms tagged 0 stayed where the potentials put them, and those tagged 2 moved as one body. A threshold shift is the vacuum step of a blank, which is the same stack with a layer of HfO₂, less this stack's. The learned potential is poor for open 4f shells, so it melted Y in place of Gd, and only the DFT relaxation tells the two apart. There Gd is trivalent, with its 4f electrons held in the core, so their levels are left out of the gap. The learned potential is poor for open 4f shells, so it melted Y in place of Sm, and only the DFT relaxation tells the two apart. There Sm is trivalent, with its 4f electrons held in the core, so their levels are left out of the gap. Our DFT code has no PAW file of Eu, Gd or Yb with 4f in the core, so VASP calculated these cells. The undoped ones are our DFT code's. The blank's layer has as many cations as this one. What HSE06 adds to the blank is taken from a blank with eight. No cell was tested for whether bonds still join the silica to the hafnia.", "check_against_measurements": "At this dose the method failed its check. With La, Al and Y, mean shifts from the blank were 0.165 V off, where predicting no shift gives 0.166, though the three came out in the measured order. From the stack with no layer, which wasn't the check's zero, they were 0.05 V off. The measured values were interpolated or scaled from other doses, and the other elements and quantities are unchecked at this one. Measured with Gd alone, in other stacks: about −0.35 V from a cap of unknown dose, though +0.11 V without the gate's silicon overlayer (Caraveo-Frescas et al., Applied Physics Letters, 2012). No measured shift was compared for Sm.", "limits": "There is no silicon channel, gate metal or fixed charge, and the layer was put at the interface by hand. The potentials have no explicit long-range electrostatics. PET-MAD's energies favour large dipoles more than r²SCAN's do, so it probably exaggerates differences between layers. The slab's free faces can set its gap. The melt's height is fixed by an assumed volume for each oxide, which the added thickness mostly repeats.", "note": "This is one small glass. Its step scatters from glass to glass by 0.6 to 1.2 V, depending on the layer, so only the mean of many is a prediction. A state's shares are of its weight inside VASP's PAW spheres, and another division would give other shares.", "caution": "Some of these results are doubtful; see the notes after them.", "zero_of_the_shifts": "The blank only adds HfO₂ to HfO₂, which should shift nothing, yet its vacuum step lies 0.21 ± 0.05 V from that of the stack with no layer, for an unknown cause. So the zero of these shifts is unsure by about that much, and those from the blank were mostly more negative than the measured ones.", "threshold_shift_of_all_cells_V": {"mean": -0.301, "standard_error": 0.076, "cells": 128, "mean_from_the_stack_with_no_layer": -0.088}, "r2SCAN": {"vacuum_step_hafnia_less_silica_eV": -0.468, "slab_gap_eV": 3.506, "highest_filled_state_shares": {"Si": 0.0, "O": 0.95, "Hf": 0.05, "Gd": 0.0, "Sm": 0.0}, "lowest_empty_state_shares": {"Si": 0.0, "O": 0.14, "Hf": 0.78, "Gd": 0.06, "Sm": 0.02}, "threshold_shift_V": -1.188, "largest_force_left_eV_per_angstrom": 0.081, "dopants": {"Gd": {"effective_coordination_number": 5.2, "oxygen_bond_angstrom": 2.316, "share_of_its_oxygens_on_Si": 0.64, "share_of_its_oxygens_on_Hf": 0.36}, "Sm": {"effective_coordination_number": 5.84, "oxygen_bond_angstrom": 2.356, "share_of_its_oxygens_on_Si": 0.38, "share_of_its_oxygens_on_Hf": 0.62}}, "Si_O_Si_bridges": 44, "oxygens_on_one_Si": 8, "O_O_bonds": 0}, "structure_from_the_learned_potentials": {"cell_angstrom": [10.5, 10.5, 28.0], "elements": "Si O O Si O O Si O O O O O O O O O O O Si Si O Si O O O O Si Si O O Si O O Si Si O Si O Si Si O O O O Si Si O O O O O O O Si Si O O O Si Si Si O O Si O O O Si O O O Si O O O O Hf O O O O Hf O O O O Hf O O O O O O Hf O Hf O O Hf O O O O Hf Hf Hf Hf Hf O Hf Hf Hf Hf O Hf Hf Hf O Hf O O O O Hf O Hf O O O O O O O O O O Hf O O Hf O Hf O O O O Gd Sm O O O Sm O Gd", "tags": "0010011010001101100100001001101110110010011110000110110111001001011101011112112111121122221212222122122211212111212211221112211122121222112221121111111111", "positions_angstrom": [[9.808, 4.388, 6.177], [6.827, 3.411, 7.971], [0.956, 5.041, 12.677], [0.954, 9.727, 6.625], [6.502, 7.398, 5.629], [4.886, 6.745, 10.119], [2.907, 4.428, 9.241], [2.878, 5.903, 8.533], [8.538, 7.387, 9.993], [0.759, 0.532, 5.639], [5.803, 4.938, 6.181], [9.678, 7.114, 7.632], [8.493, 5.246, 11.727], [4.882, 0.013, 11.568], [9.866, 4.404, 7.792], [2.937, 8.302, 9.453], [9.259, 0.033, 12.202], [4.779, 7.23, 7.466], [6.358, 0.833, 6.613], [10.253, 0.214, 10.863], [8.28, 4.0, 5.783], [10.03, 7.358, 6.069], [0.396, 3.266, 5.684], [7.738, 0.859, 7.511], [6.671, 4.099, 10.373], [0.888, 8.255, 5.943], [6.811, 3.658, 6.374], [8.359, 6.853, 11.536], [2.499, 9.617, 11.859], [4.859, 0.7, 7.329], [0.007, 4.181, 9.212], [1.672, 7.238, 11.548], [0.741, 0.523, 16.597], [3.263, 0.778, 7.763], [5.836, 3.267, 9.245], [2.74, 4.805, 10.847], [3.914, 7.117, 8.809], [10.159, 9.804, 7.647], [3.984, 9.568, 12.504], [6.037, 6.415, 6.824], [4.265, 3.652, 8.79], [10.125, 2.114, 13.717], [5.646, 1.807, 9.902], [1.526, 3.597, 8.982], [5.292, 6.843, 11.71], [0.844, 1.93, 6.489], [7.196, 6.24, 7.982], [6.655, 10.052, 5.632], [10.175, 5.834, 5.503], [3.514, 2.228, 11.617], [8.033, 2.572, 12.088], [2.39, 1.992, 7.052], [0.506, 9.332, 10.377], [4.29, 1.254, 10.635], [7.415, 8.677, 6.026], [9.327, 7.526, 12.651], [0.708, 1.423, 11.22], [3.304, 0.795, 9.388], [9.21, 0.554, 8.158], [8.287, 7.394, 8.401], [8.848, 1.481, 12.967], [6.299, 2.237, 5.768], [8.869, 8.301, 5.381], [1.923, 8.642, 10.694], [10.222, 1.77, 7.689], [9.37, 3.421, 10.077], [3.754, 9.843, 14.108], [8.127, 3.821, 11.057], [7.6, 8.695, 7.668], [9.104, 0.474, 9.743], [2.43, 9.941, 7.293], [1.404, 5.655, 11.259], [3.0, 4.225, 14.544], [8.571, 9.9, 16.259], [5.822, 2.666, 18.516], [6.263, 9.098, 22.607], [4.338, 5.689, 14.624], [4.532, 7.594, 17.529], [2.764, 9.1, 22.609], [7.834, 4.886, 16.885], [6.226, 5.196, 18.892], [1.818, 10.351, 15.003], [0.434, 9.164, 14.259], [4.509, 6.695, 20.605], [4.752, 5.058, 16.599], [0.019, 3.416, 16.179], [4.507, 2.697, 22.181], [9.761, 6.659, 22.566], [1.011, 9.42, 20.796], [2.761, 3.846, 22.619], [3.012, 7.063, 15.137], [6.258, 1.404, 22.552], [3.348, 2.663, 17.498], [2.761, 0.035, 21.076], [1.003, 1.449, 20.596], [6.263, 0.035, 21.079], [4.507, 1.444, 20.595], [2.958, 5.384, 18.895], [9.762, 0.039, 21.082], [9.763, 9.102, 22.614], [6.284, 10.479, 18.962], [4.512, 9.418, 20.79], [8.011, 1.448, 20.6], [4.513, 7.951, 22.186], [2.627, 6.776, 17.482], [6.435, 6.457, 17.203], [1.008, 2.697, 22.186], [1.168, 9.807, 18.209], [6.256, 3.846, 22.609], [9.958, 5.213, 16.88], [7.821, 3.601, 18.61], [7.997, 9.794, 18.141], [8.014, 7.951, 22.186], [9.802, 6.627, 15.49], [6.259, 5.286, 21.085], [2.76, 5.286, 21.092], [4.66, 0.961, 18.323], [1.121, 7.845, 18.045], [1.012, 7.953, 22.191], [9.759, 1.407, 22.557], [4.955, 5.623, 12.725], [2.609, 9.269, 16.484], [2.128, 1.792, 14.638], [9.761, 5.289, 21.092], [8.014, 6.697, 20.604], [4.476, 4.166, 18.403], [2.875, 0.074, 18.905], [7.518, 7.906, 17.846], [8.012, 4.171, 20.799], [8.015, 9.42, 20.794], [9.556, 4.744, 18.81], [2.761, 6.658, 22.562], [5.831, 7.214, 15.313], [2.757, 1.404, 22.547], [1.01, 4.173, 20.804], [6.264, 6.656, 22.557], [2.071, 3.292, 16.033], [9.805, 10.145, 18.91], [4.506, 4.168, 20.794], [8.009, 2.7, 22.186], [9.758, 3.848, 22.618], [4.511, 8.804, 15.882], [1.563, 5.278, 16.649], [1.007, 6.7, 20.608], [6.838, 7.292, 11.902], [8.331, 1.962, 17.721], [1.698, 2.755, 12.6], [0.707, 6.907, 13.968], [0.317, 5.552, 10.068], [4.483, 8.053, 12.433], [7.982, 0.794, 14.16], [9.311, 1.535, 15.901], [5.099, 10.495, 16.635], [8.736, 9.144, 14.165]]}, "structure_after_r2SCAN": {"cell_angstrom": [10.5, 10.5, 28.0], "elements": "Si O O Si O O Si O O O O O O O O O O O Si Si O Si O O O O Si Si O O Si O O Si Si O Si O Si Si O O O O Si Si O O O O O O O Si Si O O O Si Si Si O O Si O O O Si O O O Si O O O O Hf O O O O Hf O O O O Hf O O O O O O Hf O Hf O O Hf O O O O Hf Hf Hf Hf Hf O Hf Hf Hf Hf O Hf Hf Hf O Hf O O O O Hf O Hf O O O O O O O O O O Hf O O Hf O Hf O O O O Gd Sm O O O Sm O Gd", "tags": "0010011010001101100100001001101110110010011110000110110111001001011101011112112111121122221212222122122211212111212211221112211122121222112221121111111111", "positions_angstrom": [[9.808, 4.388, 6.177], [6.827, 3.411, 7.971], [0.901, 5.07, 12.632], [0.954, 9.727, 6.625], [6.502, 7.398, 5.629], [4.903, 6.764, 10.096], [2.901, 4.423, 9.236], [2.878, 5.903, 8.533], [8.577, 7.376, 9.972], [0.759, 0.532, 5.639], [5.803, 4.938, 6.181], [9.678, 7.114, 7.632], [8.452, 5.269, 11.736], [4.928, -0.026, 11.483], [9.866, 4.404, 7.792], [2.949, 8.314, 9.41], [9.312, 0.033, 12.156], [4.779, 7.23, 7.466], [6.358, 0.833, 6.613], [10.275, 0.213, 10.821], [8.28, 4.0, 5.783], [10.03, 7.358, 6.069], [0.396, 3.266, 5.684], [7.738, 0.859, 7.511], [6.652, 4.118, 10.365], [0.888, 8.255, 5.943], [6.811, 3.658, 6.374], [8.404, 6.886, 11.531], [2.524, 9.625, 11.788], [4.859, 0.7, 7.329], [-0.0, 4.185, 9.212], [1.712, 7.248, 11.491], [0.779, 0.63, 16.529], [3.263, 0.778, 7.763], [5.838, 3.274, 9.241], [2.711, 4.789, 10.845], [3.914, 7.117, 8.809], [10.159, 9.804, 7.647], [4.0, 9.581, 12.439], [6.037, 6.415, 6.824], [4.265, 3.652, 8.79], [10.123, 2.167, 13.58], [5.676, 1.798, 9.856], [1.519, 3.593, 8.98], [5.363, 6.891, 11.665], [0.844, 1.93, 6.489], [7.196, 6.24, 7.982], [6.655, 10.052, 5.632], [10.175, 5.834, 5.503], [3.572, 2.21, 11.594], [7.99, 2.56, 12.049], [2.39, 1.992, 7.052], [0.515, 9.332, 10.317], [4.334, 1.24, 10.603], [7.415, 8.677, 6.026], [9.405, 7.545, 12.601], [0.749, 1.43, 11.096], [3.32, 0.794, 9.378], [9.21, 0.554, 8.158], [8.287, 7.394, 8.401], [8.84, 1.457, 12.897], [6.299, 2.237, 5.768], [8.869, 8.301, 5.381], [1.928, 8.651, 10.641], [10.222, 1.77, 7.689], [9.358, 3.452, 10.087], [3.775, 9.968, 14.01], [8.104, 3.841, 11.064], [7.6, 8.695, 7.668], [9.091, 0.471, 9.732], [2.43, 9.941, 7.293], [1.379, 5.681, 11.234], [3.018, 4.508, 14.415], [8.551, 10.029, 16.293], [5.816, 2.954, 18.315], [6.245, 9.444, 22.401], [4.453, 5.862, 14.509], [4.594, 7.767, 17.365], [2.747, 9.447, 22.403], [7.843, 5.09, 16.729], [6.211, 5.47, 18.726], [1.867, 10.499, 14.976], [0.517, 9.3, 14.253], [4.491, 7.041, 20.399], [4.859, 5.247, 16.418], [0.06, 3.694, 16.096], [4.49, 3.043, 21.975], [9.743, 7.005, 22.36], [0.993, 9.766, 20.59], [2.743, 4.192, 22.412], [3.178, 7.278, 15.021], [6.241, 1.75, 22.346], [3.332, 2.972, 17.343], [2.744, 0.381, 20.869], [0.986, 1.796, 20.39], [6.245, 0.382, 20.873], [4.489, 1.791, 20.389], [2.924, 5.674, 18.631], [9.744, 0.385, 20.876], [9.745, 9.449, 22.408], [6.254, 10.763, 18.77], [4.494, 9.764, 20.584], [7.994, 1.794, 20.394], [4.495, 8.297, 21.979], [2.61, 7.103, 17.246], [6.47, 6.67, 17.036], [0.991, 3.043, 21.98], [1.147, 9.995, 18.162], [6.238, 4.192, 22.402], [9.903, 5.494, 16.76], [7.787, 3.865, 18.482], [7.971, 9.93, 18.148], [7.996, 8.298, 21.98], [9.63, 6.962, 15.401], [6.242, 5.632, 20.879], [2.742, 5.633, 20.885], [4.634, 1.258, 18.132], [1.056, 8.059, 17.895], [0.994, 8.3, 21.985], [9.741, 1.753, 22.35], [5.102, 5.637, 12.644], [2.653, 9.334, 16.401], [2.118, 1.991, 14.627], [9.743, 5.635, 20.886], [7.997, 7.044, 20.398], [4.471, 4.451, 18.248], [2.865, 0.361, 18.721], [7.512, 8.069, 17.797], [7.994, 4.518, 20.593], [7.997, 9.766, 20.587], [9.544, 5.073, 18.66], [2.744, 7.004, 22.356], [5.954, 7.477, 15.163], [2.739, 1.75, 22.341], [0.992, 4.519, 20.598], [6.246, 7.002, 22.35], [2.072, 3.58, 15.878], [9.796, 10.429, 18.776], [4.489, 4.515, 20.588], [7.992, 3.046, 21.98], [9.741, 4.194, 22.412], [4.584, 8.995, 15.76], [1.471, 5.715, 16.283], [0.989, 7.046, 20.402], [6.886, 7.396, 11.84], [8.338, 2.263, 17.642], [1.699, 2.81, 12.497], [0.865, 6.948, 14.038], [0.317, 5.575, 10.025], [4.5, 8.056, 12.422], [7.998, 0.776, 14.099], [9.326, 1.683, 15.833], [4.987, 10.766, 16.463], [8.771, 9.055, 14.266]]}, "notes_on_the_results": {"known_limit": "Where our DFT code holds a lanthanide's 4f shell in the core, it uses pslibrary's PAW files with an added f projector. That projector was set by agreement with VASP, so a repeat in VASP isn't wholly independent. "}, "run_times": ["melt and quench of 2 cells with the learned potential PET-MAD, 64 runs (154 atoms): 2,703 to 4,880 s each on 4 vCPUs (AMD EPYC).", "r²SCAN relaxation in VASP, 128 runs (154 atoms): 825 to 3,685 s each on 16 vCPUs (AMD EPYC, Intel Xeon).", "HSE06 single point in VASP, 4 runs (154 atoms): 1,452 to 1,565 s each on 16 vCPUs (AMD EPYC)."]}